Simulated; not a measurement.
{"compound": "Zr(C14H14)Cl2", "formula": "C14H14Cl2Zr", "g_per_mol": 344.4, "ligands_with_charges_guessed_from_their_bond_lengths": {"C14H14": "c1c[cH-]c(C2CCC2c2ccc[cH-]2)c1, bound by 10 C", "Cl": "[Cl-], bound by 1 Cl"}, "crystal": "The start is a measured structure (at 223 K, Greger et al., 2010, doi:10.1021/om900939v; COD 4067414). As it's used here, it's in P2_1/c and is made of molecules, with 4 C14H14Cl2Zr in a primitive cell.", "method": "Plane-wave PAW DFT in VASP 6.6.1, at 520 eV, without spin–orbit coupling. rev-vdW-DF2 relaxed the crystal, with its cell and in its starting symmetry unless a mode at Γ proved clearly unstable, and the free molecule. r²SCAN-D4, r²SCAN+rVV10 and, in all but the dearest crystals, PBE0-D4 are single points on those structures. The compound is taken to stay this crystal and to evaporate whole: melting, other crystal forms, the loss of a ligand and decomposition weren't calculated, so a value doesn't show that it can be sublimed. Each molecule is in a cube that keeps it over 9 Å from its images, with a dipole correction. The crystal's k-mesh is 2×2×2 for its energies, in a primitive cell of 8.9×11.9×12.0 Å, and repeats over at least 10.5 Å for its relaxation. PBE0's exact exchange is cut off at 7 Å in both phases. No larger or smaller molecule was tried in the vapour. Its vibrations weren't calculated, so it has no vapour pressure, and the crystal's stability is untested.", "known_errors": ["In a check against measurements, rev-vdW-DF2 met our marks for enthalpies and temperatures, but missed our mark for changes between like compounds. They're mostly halides, carbonyls, cyclopentadienyls and β-diketonates, with no amide or alkoxide. Some vibrations, single points and gases' shapes were redone after its first scores.", "On 69 measured crystals the enthalpy's mean error was 13% in rev-vdW-DF2, 13% in r²SCAN-D4, 19% in r²SCAN+rVV10 and 11% in PBE0-D4, with biases of +8%, +3%, +17% and +3%. Part of that is the measurements', as two of one compound differ by 13% on average, in the 39 that have several. In rev-vdW-DF2 the change between 92 like pairs was off by 14 kJ/mol (81% of its mean size), with the right sign in 40 of the 53 changes of 10 kJ/mol or more.", "On 29, the kelvins at which a measured pressure is reached were off by 8%, 12%, 8% and 12%, in that order of methods, and the pressures by a mean 1.0, 1.6, 1.0 and 1.7 powers of ten. For the 16 metal-organics, hypothetical packings included, log10 of the calculated pressure over the measured one averaged +1.2, +1.9, +0.1 and +2.4, and 9 M(acac)3's entropies of sublimation were 12 to 20% too high, which r²SCAN+rVV10's high enthalpies offset.", "Hypothetical packings were off by 24% in 25 enthalpies and 15% in 6 temperatures, in rev-vdW-DF2. The worst temperature, ZrBr4's, was off by -44%.", "A second DFT program, our DFT code, repeated 44 early crystals' static energies on the same structures. It differed by a mean 1.5% in r²SCAN+rVV10, but was always lower in rev-vdW-DF2: by 4 to 7% for compounds with carbon, and by up to 18% for halides.", "In small crystals, 680 eV (six tested) or finer grids (five) moved the static energies by 0.6% at most. Another 3 Å on the least vacuum and the mesh's least repeat (eleven) moved them by up to 0.3%, or 2% in SbI3. A larger cell for the vibrations moved six crystals' entropies by up to 1.6%, and their lowest optical modes by up to 7%, but in 39 whose first cell had forces of over 0.04 eV/Å it moved the entropy by up to 6%, and in 17 of those a low mode by 10 to 58%. ", "For a random 30 early molecules of over 35 atoms, a longer search of the gas's shapes, from another seed, gained at most 0.6 kJ/mol (0.3% of the static energy). "], "spin": {"net_unpaired_electrons": "0", "about": "No other spin of the crystal's own molecule was calculated."}, "sublimation": [{"change": "Zr(C14H14)Cl2, crystal → Zr(C14H14)Cl2, gas", "static_energy_kJ_per_mol": {"rev-vdW-DF2": 128.8, "r²SCAN-D4": 109.9, "r²SCAN+rVV10": 130.9, "PBE0-D4": 111.1, "range": "21.0 kJ/mol, 17% of their mean size"}, "enthalpy_at_298_K_kJ_per_mol_guessed_as_2RT_less": {"rev-vdW-DF2": 123.9, "r²SCAN-D4": 105.0, "r²SCAN+rVV10": 126.0, "PBE0-D4": 106.1, "range": "21.0 kJ/mol, 18% of their mean size"}}], "parts_of_the_first_static_energy_kJ_per_mol": {"parting_the_rigid_molecules_in_rev-vdW-DF2": 134.3, "their_relaxing_in_the_gas_in_rev-vdW-DF2": -5.5, "the_D4_term_of_r²SCAN-D4": 62.6, "the_D4_term_of_PBE0-D4": 106.6}, "in_rev-vdW-DF2": {"mean_bonds_Å": {"measured": {"Zr–Cl": 2.442, "Zr–C": 2.506}, "relaxed_crystal": {"Zr–Cl": 2.45, "Zr–C": 2.521}, "gas": {"Zr–Cl": 2.423, "Zr–C": 2.531}}, "crystal": {"density_g_per_cm3": 1.789, "short_contacts_between_molecules_Å": {"Cl···H": 2.64, "C···H": 2.63, "H···H": 2.17}, "space_group": "P2_1/c", "hall_symbol": "-P 2ybc", "cell_Å_and_degrees": [8.947, 12.028, 14.697, 90.0, 126.046, 90.0], "fractional_sites": "Zr 0.1527 0.2235 0.2033; Cl 0.8536 0.1958 0.0212; Cl 0.0364 0.2372 0.3177; C 0.4843 0.1660 0.0856; C 0.5353 0.2913 0.1019; C 0.5385 0.1622 0.2071; C 0.5439 0.2931 0.2106; C 0.2840 0.0465 0.3176; C 0.1651 0.0135 0.2036; C 0.0964 0.4210 0.1318; C 0.2066 0.4285 0.2504; C 0.4334 0.1076 0.3325; C 0.2425 0.0521 0.1480; C 0.2040 0.3685 0.1010; C 0.3812 0.3792 0.2935; C 0.4102 0.1086 0.2274; C 0.3825 0.3450 0.2008; H 0.5635 0.1110 0.0685; H 0.3356 0.1522 0.0208; H 0.4338 0.3475 0.0341; H 0.6720 0.3063 0.1206; H 0.6793 0.1291 0.2668; H 0.6724 0.3269 0.2854; H 0.2624 0.0309 0.3820; H 0.0389 0.9650 0.1652; H 0.9538 0.4484 0.0734; H 0.1657 0.4647 0.3004; H 0.5491 0.1450 0.4104; H 0.1839 0.0384 0.0597; H 0.1558 0.3490 0.0152; H 0.4982 0.3728 0.3819"}, "gas": {"Zr(C14H14)Cl2": {"search": "The learned potential OrbMol-v2 relaxed 8 shaken starts, with any groups turned, and no other isomer tried. DFT relaxed the shape that it has in the crystal's start, and the potential's lowest. They ended within 0.3 kJ/mol.", "ligand_atoms_at_bonding_distance": "Zr has 10 C and 2 Cl", "dipole_D": 5.3, "structure_Å": "Zr 0.225 0.347 0.515; Cl 0.666 -1.318 2.224; Cl 0.773 2.388 1.694; C -0.553 -2.650 -2.265; C -2.026 -2.222 -2.495; C -0.119 -1.193 -2.574; C -1.605 -0.735 -2.320; C 2.262 1.111 -0.806; C 2.616 -0.126 -0.219; C -2.153 0.057 1.334; C -2.091 1.353 0.779; C 1.205 0.875 -1.726; C 1.798 -1.137 -0.799; C -1.969 -0.883 0.278; C -1.847 1.220 -0.616; C 0.927 -0.530 -1.741; C -1.807 -0.171 -0.942; H -0.143 -3.441 -2.908; H -0.362 -2.918 -1.215; H -2.786 -2.607 -1.801; H -2.355 -2.421 -3.525; H 0.125 -1.087 -3.645; H -2.011 -0.029 -3.061; H 2.680 2.081 -0.554; H 3.354 -0.276 0.565; H -2.282 -0.187 2.385; H -2.163 2.289 1.325; H 0.712 1.625 -2.341; H 1.818 -2.193 -0.539; H -1.958 -1.965 0.399; H -1.753 2.037 -1.330"}}}, "run_times": ["r²SCAN single point on a molecule, to choose its spin, in VASP (31 atoms): 180 s on 16 vCPUs (AMD EPYC).", "rev-vdW-DF2 relaxation of a crystal and its cell in VASP (124 atoms): 1,363 s on 16 vCPUs (Intel Xeon).", "single points on a crystal, up to r²SCAN+rVV10, in VASP (124 atoms): 623 s on 16 vCPUs (Intel Xeon).", "single points on a crystal, up to PBE0, in VASP (124 atoms): 3,988 s on 32 vCPUs (AMD EPYC).", "rev-vdW-DF2 single point on a molecule in its crystal's shape, in VASP (31 atoms): 100 s on 16 vCPUs (AMD EPYC).", "a search of a molecule's shapes, with the learned potential OrbMol-v2 (31 atoms): 47 s on 8 vCPUs (AMD EPYC).", "rev-vdW-DF2 relaxation of a molecule in VASP, 2 runs (31 atoms): 605 to 964 s each on 16 vCPUs (AMD EPYC).", "single points on a molecule, up to r²SCAN+rVV10, in VASP (31 atoms): 275 s on 16 vCPUs (AMD EPYC).", "single points on a molecule, up to PBE0, in VASP (31 atoms): 156 s on 16 vCPUs (AMD EPYC)."]}